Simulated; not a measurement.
{"formula": "Y2Cu2Sn", "space_group": "Cmmm", "property": "Bader charges", "method": {"name": "r²SCAN, with Bader's analysis of the density", "program": "our DFT code", "known_error": "In our tests on over 100 crystals, our DFT code's and VASP's mean charges of an element differed by 0.01 e in the median, and by about 0.3 e at most, in perchlorates, where our DFT code's match a calculation with all the electrons."}, "notes": ["A Bader charge is not an oxidation state: in a salt it's usually smaller, and in an alloy it also counts how the atoms share the space.", "Our own script averages the atoms' charges, and gives any maximum of the density on a bond between two like atoms of a non-metal or metalloid to those atoms.", "Electrons between the atoms, as in an electride, count as an atom's unless the density has a maximum there.", "The values leave out spin–orbit coupling."], "values": {"mean_charges_e": {"Y": 1.61, "Cu": -0.98, "Sn": -1.27}, "mean_basin_volumes_Å3": {"Y": 16.4, "Cu": 19.7, "Sn": 33.8}}, "structure": {"cell": {"a": 4.284, "b": 13.642, "c": 3.633}, "sites": [["Y", "4i", 0, 0.1318, 0], ["Cu", "4j", 0, 0.2975, 0.5], ["Sn", "2c", 0.5, 0, 0.5]], "relaxed_in": "r²SCAN", "starting_structure": "a calculated one from the Alexandria database"}, "ground_state": {"method": "r²SCAN", "program": "our DFT code", "energy_above_hull_meV_per_atom": 42, "magnetic_order": "none"}, "run_times": {"this_property": ["Our DFT code, r²SCAN single point with Bader charges (5 atoms, 864 k-points): 27 s on 4 vCPUs (AMD EPYC)."]}}